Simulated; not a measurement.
{"material": "amorphous Si₆₃B₃₇ oxide", "nominal_atomic_percent": {"B": 13.14, "O": 64.48, "Si": 22.38}, "how_its_cells_were_made": "The learned potential PET-MAD-S 1.6 cooled 6 melts of about 101 atoms (starting temperature 4400 to 4500 K) at 120 K/ps, with its pressure corrected to DFT's, to 45% of their starting temperature, and then to 300 K in a few ps. VASP, in r²SCAN+rVV10 without spin, then relaxed each glass's atoms and volume at 0 K. Springs kept the hot anions from pairing. So fast a quench leaves more disorder than a real glass has, and the composition may really crystallise or unmix.", "cell": "Number 6 of 6. One cell's values scatter about the glass's.", "atoms_in_the_cell": {"B": 14, "O": 67, "Si": 23}, "structure": {"method": "A learned potential's quench, last relaxed in r²SCAN+rVV10 by our DFT code.", "cubic_cell_side_angstrom": 11.466, "positions_angstrom": {"B": [[3.6, 5.51, 8.53], [2.48, 7.59, 7.9], [0.38, 3.85, 6.2], [6.66, 3.3, 7.28], [10.28, 5.69, 5.24], [5.85, 11.13, 8.92], [5.03, 0.08, 2.02], [8.33, 7.17, 5.16], [5.99, 8.4, 0.65], [2.75, 10.78, 6.35], [2.7, 10.54, 1.9], [1.21, 9.28, 10.59], [5.51, 4.81, 5.81], [10.86, 1.18, 10.18]], "O": [[8.99, 6.02, 5.49], [2.9, 6.31, 7.66], [4.3, 6.02, 9.57], [0.82, 2.71, 5.57], [2.1, 1.95, 7.74], [0.43, 4.74, 2.89], [10.66, 2.49, 9.8], [11.02, 6.56, 4.47], [8.77, 11.44, 7.35], [6.51, 9.3, 11.25], [4.47, 4.98, 4.96], [4.48, 4.93, 0.51], [11.26, 0.81, 6.94], [0.95, 4.25, 7.39], [6.01, 6.15, 3.16], [1.28, 8.0, 7.36], [10.71, 9.76, 7.4], [11.33, 3.81, 0.5], [2.96, 9.18, 1.8], [2.08, 0.3, 5.68], [10.49, 0.15, 9.36], [3.51, 4.16, 8.3], [7.95, 6.77, 1.38], [0.35, 9.04, 9.59], [10.78, 4.53, 5.71], [5.97, 9.7, 4.59], [0.01, 0.87, 11.37], [2.57, 10.71, 7.71], [3.42, 5.8, 2.83], [10.41, 7.28, 8.33], [5.89, 3.56, 6.18], [5.89, 0.35, 3.04], [2.32, 10.08, 10.38], [0.57, 2.04, 2.24], [6.77, 0.01, 9.87], [2.47, 6.62, 0.65], [6.64, 5.41, 10.59], [8.82, 5.35, 9.12], [4.67, 10.57, 9.32], [7.38, 2.16, 7.35], [8.15, 11.2, 0.68], [7.22, 0.44, 5.29], [6.25, 8.52, 2.01], [6.11, 11.33, 7.6], [0.93, 8.66, 0.3], [8.16, 10.5, 3.25], [7.82, 7.92, 6.19], [5.34, 8.38, 6.79], [1.19, 7.46, 2.73], [5.22, 7.39, 0.17], [5.47, 0.04, 0.72], [6.2, 5.92, 6.19], [3.53, 9.91, 5.65], [6.67, 4.18, 8.31], [9.63, 7.22, 10.85], [8.08, 7.56, 3.87], [1.44, 11.04, 1.73], [2.31, 3.92, 1.36], [6.82, 6.91, 8.49], [10.35, 11.4, 2.09], [1.57, 3.5, 9.86], [3.71, 11.37, 2.27], [4.28, 7.66, 4.5], [9.4, 9.0, 1.4], [3.25, 8.39, 8.68], [11.21, 5.27, 9.87], [10.46, 6.57, 1.8]], "Si": [[9.39, 7.43, 0.97], [10.3, 11.29, 7.78], [0.06, 3.77, 10.37], [7.38, 0.61, 6.88], [3.15, 5.29, 1.33], [6.74, 10.91, 11.39], [1.92, 7.99, 1.39], [6.54, 7.31, 6.96], [7.07, 7.25, 2.65], [1.2, 1.41, 6.47], [6.82, 10.97, 4.04], [7.24, 5.45, 9.1], [4.55, 6.19, 3.88], [4.78, 8.95, 5.37], [9.02, 10.51, 1.87], [3.22, 9.97, 9.01], [2.05, 3.46, 8.31], [0.06, 6.32, 2.97], [0.24, 0.62, 1.49], [5.16, 5.95, 10.93], [10.03, 6.32, 9.57], [11.42, 8.52, 8.13], [0.78, 3.59, 1.8]]}}, "density": {"method": "The volume that VASP's r²SCAN+rVV10 gave after the learned potential's quench.", "known_error": "It was 4% from the measured density (root mean square) in 45 oxide glasses and dense films.", "g_per_cm3": 2.06}, "thermal_conductivity": {"method": "Calculated by the harmonic theory of Allen and Feldman, in r²SCAN+rVV10 without spin, by our plane-wave PAW DFT code. That relaxed the cell's atoms again at its volume, to 0.003 eV/Å, and found its force constants by perturbation theory, at 500 eV and Γ. They were interpolated to 4×4×4 wavevectors, with the long-ranged forces of the Born charges. A mode's diffusivity sums its couplings to the others by the heat flux, and we gave that sum's delta function a Gaussian's standard deviation of 1.6 meV, which is four spacings of the lower half of the modes. The modes have Bose–Einstein statistics, and the structure is frozen at every temperature. Anharmonicity, the long free paths of sound waves, any electrons' heat and a film's interfaces are left out.", "known_error": "It usually reads low, and it failed its check on films. For about 55 bulk oxide glasses at room temperature, it gave a median 0.8 of the measured value, and 0.65 to 1.1 for eight in ten. About a quarter of those were measured as diffusivities, which we multiplied by our own heat capacities. For 19 oxide and nitride films the median was 0.8 too, but that range was 0.5 to 1.6, and it predicted the changes between one laboratory's films no better than assuming none. In–Zn and In–Ga–Zn oxides read 0.45 to 0.75, and no oxide of Hf or Zr could be checked. Other temperatures are nearly unchecked, and the cold values can be much lower still, as Si₃N₄'s was at 100 K.", "at_300_k_w_per_m_k": 0.745, "along_x_y_and_z_at_300_k_w_per_m_k": [0.79, 0.779, 0.666], "by_temperature_w_per_m_k": {"100 K": 0.372, "150 K": 0.511, "200 K": 0.611, "250 K": 0.687, "300 K": 0.745, "400 K": 0.829, "500 K": 0.885, "600 K": 0.923}}, "dielectric_response": {"method": "Perturbation theory in r²SCAN+rVV10 by our DFT code, on a shifted 2×2×2 mesh, with the ions' part from the harmonic modes at Γ. One soft mode can dominate that part in a cell.", "known_error": "These weren't themselves checked against measurements. In 356 oxide cells both constants were a median 2% above those of a method in VASP, whose static constant erred by about 25% against measured oxides. That one was 1.6 to 1.8 times too high for five of nine films with much La or Zr, and only 0.4 to 0.6 of the four highest measured constants, those of Nb₂O₅, SrTa₂O₆, LaLuO₃ and a bismuth borate.", "electronic_dielectric_constant": 2.1, "static_dielectric_constant": 3.54, "mean_born_charges_e": {"B": 2.21, "O": -1.57, "Si": 3.22}}, "run_times": ["r²SCAN+rVV10 relaxation, perturbation theory with a field and Allen–Feldman sums in our DFT code (104 atoms): 499 s on 16 vCPUs (AMD EPYC)."]}